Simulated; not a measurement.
{"formula": "V3Rh3Pd2", "space_group": "Immm", "property": "altermagnetism and spin splitting", "method": {"name": "r²SCAN", "program": "dft", "known_error": "Its classing of a given order agreed with a second analysis for all 137 antiferromagnets in our tests, so it is as sure as the calculated order and structure."}, "caution": "The crystal's structure or ground state is in some doubt; see the notes after the results.", "values": {"is_altermagnet": false, "largest_spin_moment_within_a_sphere_μB": 1.26}, "structure": {"cell": {"a": 3.686, "b": 3.849, "c": 15.583}, "sites": [["V", "2a", 0, 0, 0], ["V", "4j", 0.5, 0, 0.3775], ["Rh", "2c", 0.5, 0.5, 0], ["Rh", "4j", 0.5, 0, 0.1204], ["Pd", "4i", 0, 0, 0.2534]], "relaxed_in": "r²SCAN", "starting_structure": "a calculated one from the Alexandria database"}, "ground_state": {"method": "r²SCAN", "program": "dft", "energy_above_hull_meV_per_atom": 51, "magnetic_order": "antiferromagnetic"}, "notes_on_the_results": {"notes": ["In the calculated order, spins are opposed in all of the V2–V2 pairs at 3.69 Å and in none at 3.82 Å. An element's sites are numbered as they come in the structure. The real crystal's pattern can be another.", "It isn't an altermagnet, since a translation takes one spin's atoms to the other's, which makes the two spins' bands the same at every k-point. None of the orders that were searched is one.", "The remaining notes are on the crystal's structure and ground state.", "Only some starts reach its moments, and DFT often gives such a metal moments that the real one lacks, so this one's may not be real."]}}